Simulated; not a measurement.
{"formula": "CsYZnSe3", "space_group": "Cmcm", "property": "relaxed structure and ground state", "method": {"name": "LAK", "program": "VASP 6.6.1", "in_general": "The crystal is relaxed with density functional theory in VASP, a plane-wave PAW code, using LAK, a meta-GGA functional, with spin. DFT starts from a learned potential's guess (PET-MAD or PET-OMat) where that lies near the starting structure, and from the starting structure too where the guess goes far. A few collinear magnetic orders are tried wherever a moment survives, and the relaxation keeps the starting symmetry unless such an order lowers it. All this is at 0 K, for perfectly ordered crystals, without zero-point energy, spin–orbit coupling, a Hubbard U or long-range dispersion forces. VASP gives the energies, forces and stresses, and our own optimiser moves the atoms and the cell, with the stress corrected for the finite cutoff."}, "structure": {"cell": {"a": 4.211, "b": 16.113, "c": 11.093}, "sites": [["Cs", "4c", 0, 0.2593, 0.25], ["Y", "4a", 0, 0, 0], ["Zn", "4c", 0, 0.5398, 0.25], ["Se", "4c", 0, 0.9465, 0.25], ["Se", "8f", 0, 0.3831, 0.5594]], "relaxed_in": "LAK", "starting_structure": "a measured one from the Crystallography Open Database", "before_relaxation": {"space_group": "Cmcm", "cell": {"a": 4.141, "b": 15.814, "c": 10.928}, "sites": [["Cs", "4c", 0, 0.259, 0.25], ["Y", "4a", 0, 0, 0], ["Zn", "4c", 0, 0.5406, 0.25], ["Se", "4c", 0, 0.9456, 0.25], ["Se", "8f", 0, 0.3813, 0.5578]]}}, "values": {"volume_Å3_per_atom": 31.36, "density_g_per_cm3": 4.62, "formation_energy_eV_per_atom": -1.627, "band_gap_eV": 2.84, "least_direct_gap_eV": 2.86, "magnetic_order": "none"}, "measured": ["Measured at 153 K: a = 4.141 Å, b = 15.814 Å and c = 10.928 Å (Mitchell et al., Inorganic Chemistry, 2002; COD 4317677). The relaxed volume is 5.2% larger. In the measured cell, the relaxed fractional coordinates put every atom within 0.04 Å of its measured place."], "notes_on_the_results": {"notes": ["Relaxed CsYZnSe₃: space group Cmcm, 12 atoms in the primitive cell, 31.36 Å³ per atom, 4.62 g/cm³", "Neighbours: Cs has 8 Se (2 at 3.68, 4 at 3.76 and 2 at 3.97 Å). Y has 6 Se at 2.90 Å [YSe₆ octahedron, angles 87 to 93°]. Zn has 4 Se (2 at 2.45 and 2 at 2.59 Å) [ZnSe₄ tetrahedron, angles 107 to 119°]. Se1 has 2 Zn at 2.59 Å (109° apart), 2 Y at 2.90 Å and 2 Cs at 3.68 Å. Se2 has 1 Zn at 2.45 Å, 2 Y at 2.90 Å and 3 Cs (2 at 3.76 and 1 at 3.97 Å). The shortest Y–Zn distance is 3.54 Å.", "Formation energy: −1.627 eV per atom, from bcc Cs (space group Im-3m), hcp Y (space group P6_3/mmc, ferromagnetic in LAK, unlike the real metal), hcp Zn (space group P6_3/mmc) and trigonal Se (space group P3_121).", "Magnetism: no moments survive from a start with parallel spins.", "Band gap (LAK): 2.84 eV, indirect, from Γ to the zone-boundary point k = (0, 1, 0). The least direct gap is 2.86 eV, at Γ. Here k is in the reciprocal axes of the conventional cell."]}, "run_times": {"this_calculation": ["VASP, LAK single point, 2 runs (12 atoms): 6.0 min (81 k-points) and 6.8 min (20 k-points, spin-polarised, light settings) on 4 vCPUs (AMD EPYC).", "The learned potential PET-OMat, finite-difference Hessian to precondition DFT's relaxation (12 atoms): 13 s on 4 vCPUs (AMD EPYC).", "VASP, LAK relaxation (12 atoms, 20 k-points, 5 steps): 5.0 min on 16 vCPUs (Intel Xeon).", "VASP, LAK single point with band energies (12 atoms, 24 k-points, bands at 57 k-points): 6.2 min on 16 vCPUs (AMD EPYC).", "Together these used 3.9 vCPU-hours."]}}